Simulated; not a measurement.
{"formula": "Y5In4Ga", "space_group": "P4/mmm", "property": "optical response and colour of a metal", "method": {"name": "r²SCAN", "program": "dft", "known_error": "In our tests on 21 metals, its reflectance near 633 nm missed the measured one by 4 percentage points in the median, but by 19 to 28 in copper, TiN and AuAl₂, and in an earlier test by 38 in VN."}, "notes": ["The spectrum is that of independent particles, without local fields or spin–orbit coupling. The free electrons' damping isn't calculated, but taken as 0.1 eV. The transitions between bands are smeared by 0.1 eV, and their lifetimes, which would smooth peaks and dips, are left out.", "A reflectance is a flat surface's at normal incidence, and the colour is that of its mirror reflection in daylight. They and ε are means over polarisations. The film is free-standing and has that mean ε, and the sunlight is AM1.5G. The sphere is far smaller than the wavelength, and a value for a range is a mean over photon energy.", "The lowest plasmon is taken as the first energy at which ε₁ rises through zero with an ε₂ under 2, or under 5 if that zero is sharp. The strongest peak of energy loss can lie far higher. Over 8 eV ε₁ often grazes zero, so the plasmon can be many eV wide, and another zero could have counted. Its energy hasn't been tested against measurement."], "caution": "The crystal's structure or ground state is in some doubt; see the notes after the results.", "structure": {"cell": {"a": 3.659, "c": 19.197}, "sites": [["Y", "1a", 0, 0, 0], ["Y", "2g", 0, 0, 0.2059], ["Y", "2g", 0, 0, 0.4093], ["In", "2h", 0.5, 0.5, 0.103], ["In", "2h", 0.5, 0.5, 0.3074], ["Ga", "1d", 0.5, 0.5, 0.5]], "relaxed_in": "r²SCAN", "starting_structure": "a calculated one from the Alexandria database"}, "values": {"unscreened_plasma_energy_of_free_electrons_eV": 3.46, "least_unscreened_plasma_energy_over_polarisations_eV": 2.84, "polarisation_of_plasmon_and_onset": "across c", "lowest_plasmon_eV": 12.68, "interband_onset_eV": null, "reflectance_percent": {"450 nm": 62, "550 nm": 60, "633 nm": 60, "650 nm": 60}, "permittivity_at_633_nm": {"ε1": -2.7, "ε2": 27}, "interband_ε2": {"0.5 eV": 21, "0.75 eV": 29, "1 eV": 36, "1.25 eV": 39, "1.5 eV": 32, "2 eV": 26, "3 eV": 12, "5 eV": 5.7}, "plasmonic_quality_−ε1/ε2_at_633_nm": 0.1, "colour_CIELAB": {"L*": 82, "a*": 1, "b*": -2, "C*": 2}, "sunlight_absorbed_by_an_opaque_piece_percent": 40, "daylight_through_a_10_nm_film_percent": 18, "width_of_hyperbolic_range_eV": 0.0, "absorption_of_a_small_sphere_in_water_um2_per_um3": {"400 to 700 nm": 14, "700 to 1350 nm": 3.9}, "mean_interband_ε2_from_800_to_2500_nm": 33}, "ground_state": {"method": "r²SCAN", "program": "dft", "energy_above_hull_meV_per_atom": 42, "magnetic_order": "none"}, "notes_on_the_results": {"notes": ["The free electrons' plasma energy is 3.46 eV (3.7 across c and 2.8 along c). The plasmon is given for light polarised across c, where the crystal conducts best. That polarisation's ε₁ first rises through zero at 0.57 eV, but with an ε₂ of 21 that is too damped to count as a plasmon. The lowest zero that is sharp, or has little loss, is the plasmon at 12.68 eV.", "Up to 8 eV, the mean ε₂ of the transitions between bands has local peaks of 40 at 1.2 eV and 7.0 at 6.0 eV. For light polarised across c, the ε₂ of the transitions between bands is already over 1 at 0.3 eV, the lowest energy that is looked at, so no onset is given. A clear window, in which it stays under 1 just above the plasmon, is looked for only where the plasmon lies under 5 eV.", "The absorption of a small sphere of it in water has no strong, clear peak between 0.5 and 5 eV, but rises to 80 μm² per μm³ by 5 eV. The sphere's plasmon needs ε₁ near −3.5 and a small ε₂.", "From 1.25 eV to 1.72 eV, ε₁ is negative for one polarisation and positive for another. But to count as hyperbolic it has to be larger in size than ε₂ in both, and no such range is 0.05 eV wide. Within that stretch it comes nearest at 1.44 eV, where ε is 4.0 + 36i across c and −1.5 + 29i along c.", "The remaining notes are on the crystal's structure and ground state.", "Started from a learned potential's guess instead, DFT relaxes the crystal into another form, with space group P4/mmm and 25.58 Å³ per atom, which is 5 meV per atom lower, and which the energy above the hull doesn't count."]}, "run_times": {"this_property": ["r²SCAN single point with independent-particle optics (10 atoms, 288 k-points, 160 bands, k·p interpolation between the k-points): 2.4 min on 4 vCPUs (AMD EPYC)."]}}